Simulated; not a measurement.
{"formula": "CaH2Cl6", "space_group": "C2/c", "property": "refractive index and optical absorption", "method": {"name": "r²SCAN+rVV10 by independent particles, moved to HSE06's gap, without excitons, local fields, phonons or spin–orbit coupling", "program": "dft", "known_error": "In our tests on 54 crystals with direct gaps over 1.2 eV, it missed the refractive index measured below the gap by 3% on average, while Abbe numbers were about a quarter too high, and absorption near the edge was often only half the measured."}, "notes": ["Local fields would lower the index and the absorption most for light polarised perpendicular to its chains.", "The onsets rest on HSE06's gap, which is too narrow in such halides, and leave out excitons, which lower a real edge and so take back part of that error. In our tests on five, that gap lay from 1.5 eV under the measured edge of absorption to 0.3 above it.", "The remaining notes are on the crystal's structure and ground state.", "The gap of a halide in r²SCAN+rVV10 is typically 25 to 35% too narrow, by our tests."], "caution": "Some of these results are doubtful; see the notes after them.", "structure": {"cell": {"a": 10.31, "b": 11.773, "c": 7.662, "beta": 104.02}, "sites": [["Ca", "4e", 0, 0.0571, 0.25], ["H", "8f", 0.2272, 0.2881, 0.2576], ["Cl", "8f", 0.0902, 0.4784, 0.481], ["Cl", "8f", 0.1387, 0.0912, 0.5942], ["Cl", "8f", 0.1393, 0.2339, 0.132]], "relaxed_in": "r²SCAN+rVV10", "starting_structure": "a calculated one from the Alexandria database"}, "values": {"refractive_index_at_long_wavelengths": 1.64, "electronic_permittivity": 2.68, "refractive_index_at_589_nm": 1.66, "refractive_index_at_589_nm_by_polarisation": {"along b": 1.59, "perpendicular to the ab plane": 1.6, "along a": 1.79}, "birefringence_at_long_wavelengths": 0.174, "birefringence_at_589_nm": 0.195, "abbe_number": 38, "onset_of_direct_absorption_at_1_per_μm_eV": 5.53, "onset_above_band_gap_eV": 0.85, "onset_of_direct_absorption_at_10_per_μm_eV": 5.6, "direct_absorption_at_589_nm_per_μm": 0, "efficiency_of_an_ideal_solar_cell_0.5_μm_thick_by_direct_absorption_percent": 0.0}, "ground_state": {"method": "r²SCAN+rVV10", "program": "dft", "energy_above_hull_meV_per_atom": 54, "magnetic_order": "none"}, "notes_on_the_results": {"notes": ["Every transition is moved up by 1.28 eV, which makes the least direct gap 4.69 eV, as in HSE06. That is also its band gap, to within 0.02 eV.", "The transition across r²SCAN+rVV10's least direct gap, at Γ, is forbidden or nearly so: its Kane energy 2|p|²/m is under 0.01 eV. The first transition at that point whose mean Kane energy is 1 eV or more lies 0.86 eV higher.", "Direct absorption that is under 1 per μm, but can still matter in a thick piece, begins at the least direct gap of 4.69 eV.", "Some polarisation reaches 1 per μm at 4.70 eV, but from 4.90 to 5.52 eV none does, and only at 6.02 eV do they all. The first polarisation lies at 51° from a and the last at 27° from c, 26° apart. In between, the strongest absorption falls back to 0.00 per μm, at 5.11 eV.", "Up to 12 eV, the mean ε₂, smoothed by 0.1 eV, has peaks of 3.4 at 5.8 eV and 6.5 at 9.6 eV.", "A weaker band lies below the main absorption, and the onset at 1 per μm may be either's.", "The remaining notes are on the crystal's structure and ground state.", "The crystal's relaxation moved far from the starting structure."]}, "run_times": {"this_property": ["HSE06 single point with band energies (18 atoms, 12 k-points, bands at 5 k-points): 15 s on 16 vCPUs (Intel Xeon).", "r²SCAN+rVV10 single point with independent-particle optics (18 atoms, 40 k-points, 20-point k-mesh for the optics, 146 bands, k·p interpolation between the k-points): 1.7 min on 4 vCPUs (Intel Xeon).", "r²SCAN+rVV10 single point with independent-particle optics (18 atoms, 40 k-points, 1 k-point for the optics, 47 empty bands): 7 s on 16 vCPUs (AMD EPYC).", "Together these used 13 vCPU-minutes."]}}